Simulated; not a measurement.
{"film": "Mo", "face": "Mo(111)", "precursor": "MoO2I2", "co_reactants": ["NH3"], "about": "A calculated cycle of thermal atomic layer deposition (ALD), in growth on one face of the film itself, so it says nothing of nucleation on another material. Its values are calculated, and use a measurement only where they say so. The precursor and the process may never have been tried, and volatility wasn't calculated. * marks an adsorbed species, (g) a gas and (s) a solid. Formulas show which atoms are joined, and no multiple bonds.", "caveat": "In rev-vdW-DF2's tests of this slab with Cl, CO and an adatom, a finer k-mesh than the energies' moved an energy of adsorption by up to 0.03 eV (1.5%), a wider cell (where the site was the same) by 0.010 eV (0.6%), and more held layers by 0.06 eV (3.7%), where the percentages are of those energies' mean size.", "series": ["Thermal ALD on Mo(111) with NH3, in which the metal's precursor changes", "Thermal ALD on Mo(111) from MoO2I2, in which the co-reactant changes", "Thermal ALD from MoO2I2 and NH3, in which the film or its face changes"], "conditions": "MoO2I2 at 10 Pa for 2 s, then NH3 at 100 Pa for 10 s, each followed by 5 s in vacuum.", "method": {"slab": "The slab was cut from the crystal at rev-vdW-DF2's lattice (a = 3.149 Å), and is 9.7 Å thick, with its lowest 50% of atoms held. In rev-vdW-DF2 its surface energy is 8% above that of the lowest face that was tried, (110).", "dft": "Plane-wave PAW DFT in our DFT code. Each adsorbed fragment and each step was calculated alone on a slab about 11 to 14 Å wide. Learned potentials proposed poses and paths, and rev-vdW-DF2 gave the structures and the adsorbates' harmonic vibrations. r²SCAN+rVV10, optB88-vdW and RPBE are single points on those. optB88-vdW is close kin to rev-vdW-DF2, so their agreement shows little. RPBE has no dispersion, and can leave a molecule unbound on those structures, which acts as a false barrier to its landing, so its kinetics means little for bulky precursors.", "network": "The steps were listed by rule: the loss of each ligand, the scissions of small fragments, chosen transfers of H and of ligands, and the ways to volatile products. A step outside that list may be faster. A metal complex or silane that any of our cycles doses is taken only in the pose in which it lands, even where a step makes it on the face. Some have a form that is lower by 0.2 to about 2 eV, so such a step can be far too slow.", "rates": "Harmonic transition-state theory, on the adsorbates' own modes less a saddle's lowest, with those under 50 cm⁻¹ raised to that, and ideal gases with their full entropy. There's no tunnelling, and equivalent paths count once. Diffusion and a molecule's landing in its adsorbed state are assumed to have no barrier. An atom joins or leaves a solid, with no barrier, as a bare adatom. On a flat face a lone one usually lies well above the solid, so the last ligand may leave more easily at a real step or island. A metal atom can also do so with one of the face's O, as at a kink, and in a further run with one halogen. Either can give etching, which may or may not be real. Where DFT's layers of a compound film's own elements, or of Al or Zn, gather into islands, atoms also pass straight between those and the solids, which can speed etching as well as growth, though a step's values are a lone adatom's. Other atoms first have to leave theirs.", "simulation": "Our own mean-field rate equations, with 15 sites a nm² and nothing fitted to measurements, ran from the clean face for up to 100 cycles. Residues can go on building up for thousands, so even a growth that isn't marked as still changing may later fall, or stop. By-products never return, one with a metal, Si or B but no C or H leaves no faster than its vapour pressure in that functional allows (where it isn't also a reactant, and the calculated solids and 100 Pa of O2 can make it up; RPBE's is often many powers of ten above the others', and can give false etching), and the face keeps its structure. In a cycle, residues stay on top and block the face, and a solid that their chemical potentials favour is only noted. The precursor was also run by itself, on the steps that all its cycles on this face share, and once more with its metal's carbides, nitrides, oxides and phosphides free to grow and one atomic layer of the film within reach. Any carbon of its own can also become graphite, with no barrier, in a third such run, and in no other. In those three its own O, and its N except on a nitride, are crowded as its other fragments are. No other solid has a surface of its own, so the model can miss the growth of an oxide that ends a real window. The cycles ended sooner only where they repeated exactly, or were very slow to integrate. Any others are marked as still changing if their deposit varied by over 5% plus 0.005 atoms a nm² in the last 30, unless they swing. A swing's mean can depend on the time steps. Bare foreign adatoms that are under 1e-20 a site name no solid, unless the face also holds islands of them, or bare carbon chains. A gas whose solids weren't calculated is assumed to have another halide's vapour pressure: MoOI4 takes MoOBr4's. In rev-vdW-DF2 at 300 °C, 37 pairs of one metal's like chlorides, bromides and iodides, of which at least one was under 100 Pa, differed by a mean 0.8 powers of ten (6% of the free energy of vaporisation), and Mo's and Rh's fluorides by up to 4.", "crowding": "A fragment's binding weakens as in DFT's layers of it, or of one with the same two or more atoms other than H, and steeply beyond the densest, which a small cell can make too sharp for a large ligand. Any other, and NH3, is raised by the layer's spreading pressure times its van der Waals footprint, and if it's volatile by at most its binding. Any attraction in DFT's layers is left out, unless single atoms gather into islands. A gas with a calculated vapour pressure counts as volatile above 1e-4 Pa, a sharp switch that can itself start or stop the growth. Only this cycle's own layers lend their curves, so another cycle on this face may crowd the same fragment differently. A molecule that may lie on top of the layer takes almost no room, so one that evaporates slowly can pile up past a layer. A metal complex's saddle is raised as its reactants are, and any other by the mean of its two sides. There are no hydrogen bonds between unlike species, so NH3 and H2O are hindered too much. In 5678 of our rev-vdW-DF2 calculations of a fragment or a saddle in a layer of another, made after this rule was chosen, the mean rise was 0.52 eV, and 0.80 eV by this rule, whose mean error was 0.50 eV (77% of the rises' mean size). 40% of those layers were of O, CO, Cl or F, and 75% on pure metals. A full layer can jam, since a step's products need their whole size in it, which can give a false lack of growth. Growth can be very sensitive to those sizes: making one residue 7% smaller cut one cycle's a hundredfold, and giving fragments that differ only in H their own sizes, in place of one, moved some onsets by over 200 K, in several functionals alike. The model also assumes that H crowds only H, that bare metal atoms crowd only each other, that a co-reactant's own O, N, halogen, Si, B, Al or Zn species crowd only each other (but for O beside a halide or oxide precursor), and that all the rest crowd each other. In DFT's layers those groups do crowd each other. The assumption stands in for a real layer's defects and for reactions on top of it, so the groups' amounts can add up to more than a real face holds. One further run has a single group. MoO and MoOH take MoO2's curve, scaled by their footprints."}, "checks_against_measurements": ["This model missed our pass mark against published processes (70% of each outcome right, and temperatures within 50 K, better than guessing their median and 75% in order). So did an earlier version, whose cases guided its changes. It ran at its own doses, on flat faces, and is fitted to no case, but wasn't built blind to any. Growth counted, self-limited or not, at any temperature that the paper tried, unless one foreign solid stayed favoured. The figures are rev-vdW-DF2's. Its new cases are too few for a pass. Of 6 processes that grew the metal, it grew it in 3, but all of those are just old cases with one more dose. In 6 that grew an oxide or a nitride, it grew no metal, but nothing else either. For 7 precursors, its temperatures of decomposition were a mean 219 K from the published ones (42% of the absolute temperature; +162 K with its sign), or 120 K (23%; +40 K) if their carbon can become graphite, against 85 K for guessing their median. Many of the published ones are only upper bounds, and one is disputed. On the old cases, which are no test of the changes, it grew the metal in 19 of the 24 that did (RPBE in 4, and rev-vdW-DF2 in 2 if every adsorbate crowds every other), and wrongly in 3 of the 11 that didn't. It was off by 78 K (16%; +58 K) in 18 lowest reported temperatures of growth, against 47 K for guessing, and by 267 K (50%; +255 K) in 8 of decomposition, or 126 K (24%; +37 K) with graphite, against 86 K. Temperatures outside 50 to 650 °C count as those ends, and without graphite 9 of the 15 precursors didn't decompose below 650 °C. Most of the processes that grew the metal burn the ligands of Ru, Rh or Ir, and none confirms the model's growth from a chloride, or of a silicide or an aluminide.", "The model also missed our pass mark on published processes for Co, Cu, Ni, Pt, W and four nitrides, with no silicide or aluminide among them. They were listed beforehand, but the model was then changed after runs on closely related cycles, and a few weren't calculated. In rev-vdW-DF2 it grew the metal in 13 of 15 that did (7 if every adsorbate crowds every other, and 4 in RPBE), though two of those were only a Cu precursor's own decomposition. The count stayed at 13 until more of nitrogen's steps were added, which made it 14, but that came after these results had been seen, so the gain is no test. It grew the metal in just 2 of 12 more that had been set aside as poorer tests. It grew a conducting nitride in 2 of 10 that did, and only from 450 °C. Of 28 that gave an oxide, another nitride or nothing, it wrongly grew the conductor in 11 (4 with that crowding), and nothing in 14. With O₂ or O₃ as the only co-reactant, all 12 processes of Co, Cu, Ni and W really gave oxides, but it gave the metal in 7. It was off by a mean 122 K (23% of the absolute temperature; +89 K with its sign) in 11 lowest reported temperatures of growth, most of all on the nitrides, against 79 K for guessing their median. In 11 temperatures of decomposition, many only bounds and none on Cu or Ni, it was off by 264 K (51%; +264 K), or 135 K (26%; +84 K) with graphite, against 66 K. Those figures count as 650 °C the 2 that didn't grow below that, and the 7 that didn't decompose (1 with graphite).", "Against the tabulated enthalpies of 26 whole reactions of 12 precursors (halides, carbonyls and RuO₄), for each molecule of precursor, the mean absolute error was 1.57 eV (47% of the mean size) in rev-vdW-DF2, 1.59 (47%) in r²SCAN+rVV10, 1.94 (57%) in optB88-vdW and 1.76 (52%) in RPBE. Every one was too far uphill in every method, so the methods' spread doesn't show this error. VASP repeated three of them in all but RPBE, and was a further 0.05 to 0.36 eV uphill (2% to 13% of the error). In rev-vdW-DF2, 93 differences between them of over 0.3 eV (5.1 on average) were 15% off, and 95% had the right sign. So rev-vdW-DF2 missed our pass mark (0.5 eV and 15%). For 3 that burn two precursors' ligands, the mean absolute error was 5.53 eV (8.9% of the mean size) in rev-vdW-DF2, 4.46 (7.1%) in r²SCAN+rVV10, 5.67 (9.1%) in optB88-vdW and 4.88 (7.8%) in RPBE. So rev-vdW-DF2 missed our pass mark (the same).", "Against 15 barriers of small molecules on Ru, Rh, Ir and NiAl, derived from measurements (three are those of functionals that match molecular beams, one of them RPBE), the mean absolute error was 0.41 eV (46% of the mean size) in rev-vdW-DF2, 0.50 (55%) in r²SCAN+rVV10, 0.35 (39%) in optB88-vdW and 0.16 (18%) in RPBE. On average rev-vdW-DF2 put the 7 from the gas 0.56 eV (77%) too low, the 5 splittings on the surface 0.29 eV (31%) too low and the 3 recombinations 0.28 eV (22%) too high. In rev-vdW-DF2, 29 differences between them of over 0.2 eV (0.87 on average) were 58% off, and 86% had the right sign. So rev-vdW-DF2 missed our pass mark (0.2 eV and 25%, with differences under 50% off and 85% right in sign). RPBE met it. Trends between faces are barely tested. No measured case had a halogen, a precursor or a large ligand, or was on Mo or a silicide.", "Against 9 binding energies of H, O and small molecules on Ru, Rh and Ir, derived from measurements, the mean absolute error was 0.33 eV (29% of the mean size) in rev-vdW-DF2, 0.49 (43%) in r²SCAN+rVV10, 0.33 (29%) in optB88-vdW and 0.29 (25%) in RPBE. In rev-vdW-DF2, all of them were too strong. RPBE's error is mostly that of NH₃ and two alkanes, which it binds too weakly or not at all. In rev-vdW-DF2, 7 differences between them of over 0.2 eV (0.61 on average) were 25% off, and 100% had the right sign. So rev-vdW-DF2 missed our pass mark (0.2 eV and 25%, with differences under 50% off and 85% right in sign). Trends between faces are barely tested. No measured case had a halogen, a precursor or a large ligand, or was on Mo or a compound."], "this_network": {"fragments": 37, "steps": {"with a saddle": 52, "with no saddle on their lowest proposed path": 3, "with an estimated top": 1, "dropped, since a fragment of theirs falls apart by itself": 7}, "layers": 11}, "how_steps_are_given": "Each functional's list is the reaction energy and the barrier (electronic, in eV), and log10 of the rate constant per second at 200, 300 and 400 °C. All are for the bare face, and count from reactants that lie apart, so crowding changes them. A rate is the constant times each reactant's coverage, and a landing's is for one site at its dose's pressure. The bonds and the prefactor are rev-vdW-DF2's, and the prefactor goes with the electronic barrier at 300 °C. The lists of fastest steps rank only scissions, chosen transfers and desorption, and not additions or most other reverse steps, which may be faster.", "cycle": {"simulation": "rev-vdW-DF2's at 425 °C", "outcome": "self-limited growth, with solid MoO2 favoured; the precursor by itself deposits more if its residues can form MoO2", "its last cycle's balance for each Mo atom, to two figures, without traces but with side reactions, which an endless supply of gas can make huge": "MoO2I2(g) + 110000 NH3(g) → Mo(s) + 170000 H2(g) + 0.89 I2(g) + 56000 N2(g) + 2 H2O(g) + 0.22 I(g)", "doubt": "For its gases to leave at 425 °C, the model's crowding has to weaken their binding: I2's by at least 3.0 eV and I's by at least 1.7 eV. On a real face they may stay, or react in another way.", "route": "One closed route along that cycle's net flows, for one unit of Mo. Others run beside it, so its net reaction needn't be the balance.", "net": {"reaction": "MoO2I2(g) + 2 NH3(g) → Mo(s) + H2(g) + I2(g) + N2(g) + 2 H2O(g)", "electronic energy, and free energy at 200, 300 and 400 °C with each gas at 1 bar, in eV": {"rev-vdW-DF2": [2.28, 0.86, 0.62, 0.38], "r²SCAN+rVV10": [2.49, 1.07, 0.83, 0.59], "optB88-vdW": [2.41, 0.99, 0.75, 0.51], "RPBE": [2.51, 1.09, 0.85, 0.6]}, "agreement": "The functionals agree on the sign at 300 °C, where they differ by up to 0.23 eV, or 30% of its mean size.", "by_other_methods": {"about": "Enthalpy at 298 K, partly from measurement. The gases and the solid's free atoms are in each method, in Gaussians, with rev-vdW-DF2's vibrations. The atoms condense by their elements' measured enthalpies of sublimation (CRC Handbook, 2000), and a compound forms from its elements in rev-vdW-DF2. It has no spin–orbit coupling, whose lowering of a heavy atom would put deposition further downhill. No rate or simulation uses it. Against the tabulated enthalpies of 12 reductions of gaseous halides and oxides by H₂, the mean absolute error was 0.46 eV (20% of the mean size) in ωB97M-V, 0.55 (23%) in ωB97M(2) and 0.35 (15%) in CCSD(T). So ωB97M-V missed our pass mark (0.5 eV and 15%). On the 26 reactions by which the slabs' methods were checked, the mean absolute error was 0.72 eV (21% of the mean size) in ωB97M-V, 0.85 (25%) in ωB97M(2) and 0.32 (9.4%) in CCSD(T). On the 3 that burn ligands, the mean absolute error was 1.68 eV (2.7% of the mean size) in ωB97M-V, 1.68 (2.7%) in ωB97M(2) and 0.32 (2.1%) in CCSD(T) (on the 1 that gave a value). No scored case had Rh or Ir.", "enthalpy_at_25_°C_eV": {"CCSD(T)": 0.66, "ωB97M-V": 0.12, "ωB97M(2)": 1.21}}}, "doses": [{"dose": "MoO2I2", "sum": "MoO2I2(g) → Mo(s) + I2(g) + 2 O*", "steps": [{"step": "MoO2I2(g) → MoO2I2*", "rev-vdW-DF2": [-7.29, 0.0, 3.6, 3.6, 3.5], "r²SCAN+rVV10": [-8.03, 0.0, 3.6, 3.6, 3.5], "optB88-vdW": [-7.18, 0.0, 3.6, 3.6, 3.5], "RPBE": [-5.27, 0.0, 3.6, 3.6, 3.5]}, {"step": "MoO2I2* → MoO2I* + I*", "rev-vdW-DF2": [-0.15, 0.49, 7.0, 7.9, 8.6], "r²SCAN+rVV10": [-0.19, 0.58, 6.1, 7.1, 7.9], "optB88-vdW": [-0.16, 0.53, 6.6, 7.6, 8.3], "RPBE": [-0.24, 0.5, 6.9, 7.8, 8.5], "bonds_at_the_saddle": "Mo–I 4.34 Å", "log10_prefactor": 12.2}, {"step": "MoO2I* → MoO2* + I*", "note": "Its lowest proposed path had no saddle. Any further barrier is the height of a pose on that path over the lowest one.", "rev-vdW-DF2": [-0.42, 0.0, 13.0, 13.1, 13.1], "r²SCAN+rVV10": [-0.47, 0.0, 13.0, 13.1, 13.1], "optB88-vdW": [-0.42, 0.0, 13.0, 13.1, 13.1], "RPBE": [-0.37, 0.0, 13.0, 13.1, 13.1], "log10_prefactor": 13.1}, {"step": "MoO2* → MoO* + O*", "rev-vdW-DF2": [0.47, 1.13, 1.3, 3.4, 4.8], "r²SCAN+rVV10": [0.54, 1.25, 0.0, 2.3, 3.9], "optB88-vdW": [0.49, 1.12, 1.4, 3.5, 4.9], "RPBE": [0.42, 0.93, 3.4, 5.1, 6.3], "bonds_at_the_saddle": "Mo–O 2.90 Å", "log10_prefactor": 13.3}, {"step": "MoO* → Mo(s) + O*, as at a kink, with no saddle by assumption", "reaction_energy_eV": {"rev-vdW-DF2": -0.01, "r²SCAN+rVV10": -0.02, "optB88-vdW": 0.01, "RPBE": 0.3}}, {"step": "2 I* → I2(g)", "note": "No minimum was found for I2*, whose pieces stand for it.", "rev-vdW-DF2": [5.34, 5.34, -40.7, -31.0, -24.1], "r²SCAN+rVV10": [5.93, 5.93, -47.1, -36.2, -28.6], "optB88-vdW": [5.34, 5.34, -40.8, -31.0, -24.2], "RPBE": [4.43, 4.43, -31.1, -23.0, -17.4], "log10_prefactor": 15.9}]}, {"dose": "NH3", "sum": "2 NH3(g) + 2 O* → H2(g) + N2(g) + 2 H2O(g)", "steps": [{"step": "NH3(g) → NH3*", "times": "2", "rev-vdW-DF2": [-1.09, 0.0, 5.3, 5.2, 5.2], "r²SCAN+rVV10": [-1.2, 0.0, 5.3, 5.2, 5.2], "optB88-vdW": [-1.09, 0.0, 5.3, 5.2, 5.2], "RPBE": [-0.68, 0.0, 5.3, 5.2, 5.2]}, {"step": "NH3* + O* → NH2* + OH*", "times": "2", "rev-vdW-DF2": [-0.07, 0.3, 10.2, 10.5, 10.7], "r²SCAN+rVV10": [-0.16, 0.3, 10.2, 10.5, 10.7], "optB88-vdW": [-0.1, 0.27, 10.5, 10.8, 10.9], "RPBE": [-0.15, 0.17, 11.6, 11.6, 11.7], "bonds_at_the_saddle": "N–H 1.42 Å, H–O 1.13 Å", "log10_prefactor": 13.1}, {"step": "NH2* + O* → NH* + OH*", "times": "2", "rev-vdW-DF2": [0.34, 0.78, 5.8, 7.0, 7.8], "r²SCAN+rVV10": [0.36, 0.83, 5.3, 6.6, 7.5], "optB88-vdW": [0.38, 0.8, 5.5, 6.8, 7.6], "RPBE": [0.37, 0.75, 6.1, 7.2, 8.1], "bonds_at_the_saddle": "N–H 1.37 Å, H–O 1.22 Å", "log10_prefactor": 13.8}, {"step": "NH* → H* + N*", "times": "2", "rev-vdW-DF2": [-0.36, 0.77, 6.6, 7.8, 8.6], "r²SCAN+rVV10": [-0.41, 0.8, 6.4, 7.6, 8.5], "optB88-vdW": [-0.37, 0.84, 6.0, 7.3, 8.2], "RPBE": [-0.4, 0.75, 6.9, 8.0, 8.8], "bonds_at_the_saddle": "N–H 1.36 Å", "log10_prefactor": 14.6}, {"step": "2 OH* → H2O* + O*", "times": "2", "rev-vdW-DF2": [0.44, 0.44, 8.8, 9.7, 10.4], "r²SCAN+rVV10": [0.56, 0.56, 7.6, 8.7, 9.5], "optB88-vdW": [0.51, 0.51, 8.1, 9.1, 9.9], "RPBE": [0.54, 0.54, 7.8, 8.9, 9.7], "bonds_at_the_saddle": "O–H 1.13 Å, H–O 1.32 Å", "log10_prefactor": 13.6}, {"step": "H2O* → H2O(g)", "times": "2", "rev-vdW-DF2": [0.77, 0.77, 7.4, 8.6, 9.5], "r²SCAN+rVV10": [0.89, 0.89, 6.1, 7.6, 8.6], "optB88-vdW": [0.77, 0.77, 7.4, 8.7, 9.5], "RPBE": [0.41, 0.41, 11.2, 11.8, 12.2], "log10_prefactor": 15.4}, {"step": "2 H* → H2*", "rev-vdW-DF2": [0.9, 1.0, 2.9, 4.7, 6.0], "r²SCAN+rVV10": [1.05, 1.12, 1.6, 3.7, 5.1], "optB88-vdW": [0.91, 1.03, 2.6, 4.5, 5.8], "RPBE": [0.9, 1.0, 2.9, 4.7, 6.0], "bonds_at_the_saddle": "H–H 1.21 Å", "log10_prefactor": 13.5}, {"step": "H2* → H2(g)", "rev-vdW-DF2": [0.22, 0.22, 12.4, 12.7, 12.9], "r²SCAN+rVV10": [0.3, 0.3, 11.6, 12.0, 12.3], "optB88-vdW": [0.19, 0.19, 12.8, 13.0, 13.1], "RPBE": [0.03, 0.03, 13.0, 13.1, 13.1], "log10_prefactor": 14.7}, {"step": "2 N* → N2*", "rev-vdW-DF2": [1.75, 1.91, -6.9, -3.4, -0.9], "r²SCAN+rVV10": [1.78, 1.98, -7.8, -4.1, -1.5], "optB88-vdW": [1.78, 1.94, -7.2, -3.7, -1.1], "RPBE": [1.71, 1.89, -6.8, -3.3, -0.8], "bonds_at_the_saddle": "N–N 1.68 Å", "log10_prefactor": 13.3}, {"step": "N2* → N2(g)", "rev-vdW-DF2": [1.41, 1.41, 1.6, 4.1, 5.9], "r²SCAN+rVV10": [1.54, 1.54, 0.1, 2.9, 4.9], "optB88-vdW": [1.26, 1.26, 3.2, 5.4, 7.0], "RPBE": [0.43, 0.43, 12.0, 12.7, 13.1], "log10_prefactor": 16.5}]}]}, "competing_reactions": {"fastest_steps_of_each_reactant_and_ligand": {"MoO2I2*": [{"step": "MoO2I2* → MoO2* + 2 I*, with no saddle by assumption", "note": "Many starts of MoO2I2* fell apart as they relaxed on the learned potential PET-MAD, so the simulation lets it split and rejoin with no saddle, beside any path that has one. DFT didn't test that.", "reaction_energy_eV": {"rev-vdW-DF2": -0.57, "r²SCAN+rVV10": -0.66, "optB88-vdW": -0.58, "RPBE": -0.61}}, {"step": "MoO2I2* → MoO2I* + I*", "values": "as above"}, {"step": "MoO2I2* → MoOI2* + O*", "rev-vdW-DF2": [0.14, 0.62, 6.5, 7.7, 8.5], "r²SCAN+rVV10": [0.14, 0.7, 5.6, 6.9, 7.9], "optB88-vdW": [0.2, 0.64, 6.3, 7.5, 8.3], "RPBE": [0.33, 0.5, 7.8, 8.7, 9.4], "bonds_at_the_saddle": "Mo–O 2.89 Å", "log10_prefactor": 13.1}, {"step": "MoO2I2* → MoO2I2(g)", "rev-vdW-DF2": [7.29, 7.29, -58.4, -45.0, -35.6], "r²SCAN+rVV10": [8.03, 8.03, -66.3, -51.6, -41.2], "optB88-vdW": [7.18, 7.18, -57.2, -44.1, -34.8], "RPBE": [5.27, 5.27, -36.9, -27.3, -20.5], "log10_prefactor": 19.1}], "NH3*": [{"step": "NH3* + O* → NH2* + OH*", "values": "as above"}, {"step": "NH3* + N* → NH2* + NH*", "rev-vdW-DF2": [-0.32, 0.49, 8.3, 8.9, 9.4], "r²SCAN+rVV10": [-0.39, 0.53, 7.9, 8.6, 9.1], "optB88-vdW": [-0.33, 0.5, 8.2, 8.8, 9.3], "RPBE": [-0.14, 0.64, 6.7, 7.6, 8.2], "bonds_at_the_saddle": "N–H 1.21 Å, N–H 1.47 Å", "log10_prefactor": 13.2}, {"step": "NH3* + NH* → 2 NH2*", "rev-vdW-DF2": [-0.41, 0.51, 8.0, 8.7, 9.2], "r²SCAN+rVV10": [-0.53, 0.51, 8.0, 8.7, 9.2], "optB88-vdW": [-0.48, 0.45, 8.6, 9.2, 9.6], "RPBE": [-0.51, 0.36, 9.6, 10.0, 10.3], "bonds_at_the_saddle": "N–H 1.33 Å, N–H 1.28 Å", "log10_prefactor": 13.2}, {"step": "NH3* → NH2* + H*", "rev-vdW-DF2": [-0.69, 0.8, 5.3, 6.5, 7.3], "r²SCAN+rVV10": [-0.8, 0.83, 4.9, 6.2, 7.1], "optB88-vdW": [-0.7, 0.84, 4.9, 6.2, 7.0], "RPBE": [-0.55, 0.96, 3.6, 5.0, 6.1], "bonds_at_the_saddle": "N–H 1.39 Å", "log10_prefactor": 13.5}, {"step": "NH3* → NH3(g)", "rev-vdW-DF2": [1.09, 1.09, 4.3, 6.1, 7.3], "r²SCAN+rVV10": [1.2, 1.2, 3.1, 5.1, 6.5], "optB88-vdW": [1.09, 1.09, 4.3, 6.1, 7.3], "RPBE": [0.68, 0.68, 8.6, 9.7, 10.4], "log10_prefactor": 15.7}]}, "the_precursor_alone": {"about": "One dose and purge of the precursor on the clean face at 400 °C, in rev-vdW-DF2's simulation.", "gases_given_off_less_taken_up_per_nm2": {"MoO2I2(g)": -9.2, "I2(g)": 9.1, "I(g)": 0.12}, "left_on_each_nm2": {"MoO2*": 6.5, "O*": 3.6, "Mo*": 0.97, "MoO3*": 0.62}, "doubt": "For its gases to leave at 400 °C, the model's crowding has to weaken their binding: I2's by at least 3.1 eV. On a real face they may stay, or react in another way.", "one_of_its_routes": "MoO2I2(g) → MoO2* + I2(g)", "steps": [{"step": "MoO2I2(g) → MoO2I2*", "values": "as above"}, {"step": "MoO2I2* → MoO2I* + I*", "values": "as above"}, {"step": "MoO2I* → MoO2* + I*", "values": "as above"}, {"step": "2 I* → I2(g)", "values": "as above"}]}, "by_thermodynamics": {"about": "Each reactant's most favourable overall reaction by itself or with the film, whatever its rate, among the calculated solids and this network's gases, by rev-vdW-DF2's free energy at 300 °C.", "MoO2I2": {"reaction": "Mo(s) + MoO2I2(g) → MoI2(s) + MoO2(s)", "electronic energy, and free energy at 200, 300 and 400 °C with each gas at 1 bar, in eV": {"rev-vdW-DF2": [-2.69, -1.48, -1.24, -1.01], "r²SCAN+rVV10": [-3.13, -1.92, -1.68, -1.45], "optB88-vdW": [-2.95, -1.74, -1.5, -1.27], "RPBE": [-0.73, 0.47, 0.71, 0.95]}, "agreement": "The functionals disagree on the sign at 300 °C, where they differ by up to 2.39 eV, or 186% of its mean size."}, "NH3": {"reaction": "2 Mo(s) + NH3(g) → Mo2N(s) + 3/2 H2(g)", "electronic energy, and free energy at 200, 300 and 400 °C with each gas at 1 bar, in eV": {"rev-vdW-DF2": [-0.29, -0.78, -0.82, -0.86], "r²SCAN+rVV10": [-0.12, -0.61, -0.64, -0.69], "optB88-vdW": [-0.35, -0.84, -0.88, -0.92], "RPBE": [0.37, -0.12, -0.16, -0.2]}, "agreement": "The functionals agree on the sign at 300 °C, where they differ by up to 0.72 eV, or 115% of its mean size."}}, "decomposition_in_the_gas": {"method": "Single points in Gaussian bases in our DFT code, on PBE0-D3(BJ) structures, for the single steps that a search with the learned potential OrbMol-v2 found likeliest. Saddles have transition-state theory's rates, and bonds that break without one a ceiling, from rejoining at every collision. The rates are for 10 Pa of the vapour in 100 Pa of N2, and are forward ones alone, so less is lost where the products rejoin. Surfaces, chains and routes of several steps aren't counted, and can be far faster. Against 5 measured rates of silanes' and aluminium alkyls' eliminations at high pressure, the rates were off by a mean factor of 18.1 in ωB97M-V, 19.8 in PBE0-D3(BJ) and 86.0 in r²SCAN-D4. As free-energy barriers, in ωB97M-V, 8 differences between them of over 0.2 eV (0.68 on average) were 29% off, and 100% had the right sign. So ωB97M-V missed our pass mark (tenfold, with differences under 50% off and 85% right in sign). No transition metal's rate was checked, nor the slowing at low pressure. These rates aren't in the simulation.", "MoO2I2": {"fastest_at_400_°C": "MoO2I2 → MoO2I + I", "log10 of a ceiling on the calculated channels' forward rate per second at 200, 300 and 400 °C": {"ωB97M-V": [-12.8, -8.4, -5.3], "PBE0-D3(BJ)": [-15.4, -10.5, -7.0], "r²SCAN-D4": [-16.6, -11.4, -7.8], "ωB97M(2)": [-16.1, -11.0, -7.5], "CCSD(T)": [-15.3, -10.3, -6.9]}}, "NH3": {"fastest_at_400_°C": "NH3 → NH2 + H", "log10 of a ceiling on the calculated channels' forward rate per second at 200, 300 and 400 °C": {"ωB97M-V": [-38.2, -29.6, -23.6], "PBE0-D3(BJ)": [-36.8, -28.6, -22.7], "r²SCAN-D4": [-36.3, -28.1, -22.3], "ωB97M(2)": [-38.4, -29.8, -23.8], "CCSD(T)": [-37.9, -29.4, -23.5]}}}}, "simulated_growth": {"about": "Simulated every 25 °C. Growth is the metal's atoms a nm² in the last cycle, and counts from 0.15. It's unlimited, as in chemical vapour deposition, if it's over 30 or if a dose of the precursor by itself still deposits over a quarter as much after 200 to 1,900 s of it, on the shared steps, which lack any traps or routes that this cycle's add. That deposit may then still be changing, by tenfold or more. What one reactant deposits otherwise is named at about that share, and etching is a net loss of the metal. Such rates assume an endless supply of gas. Self-limited growth needn't be saturated, since the cycle may clear the residues that stop a reactant by itself. A window is where growth is self-limited, the metal's share of the deposit is within 9 at.% of the film's, the precursor doesn't go on depositing with its residues, and no foreign solid is named. One is named only if it's favoured at the end of every dose (in unlimited growth, of the precursor's), among the elements and the incomplete set of compounds, nearly all binary, that were calculated. The face also has to hold over one atom a nm² of each of its foreign elements, even if only in whole ligands, so a solid may be favoured within a window too. Of several, the one that gains most for each of its atoms is named, though another may be more stable. All four functionals put every checked deposition from a halide, a carbonyl or RuO4 too far uphill, by about half of its enthalpy's mean size, so a lack of growth, or etching, may be false even where they agree.", "doubt": "MoO2I or MoO3 leaves as fast as its vapour pressure in the model allows at 500 to 550 and 650 °C in rev-vdW-DF2; 550 °C in r²SCAN+rVV10; 525 to 650 °C in optB88-vdW. That rate is an upper bound, and the pressure can be several powers of ten off, so any etching, onset or end of growth there is unsure. In rev-vdW-DF2 MoO2I2's dose is over 10,000 times its vapour pressure at 50 to 75 °C, so it would probably just condense there. The model doesn't let it, so any growth there may be false. In rev-vdW-DF2 at 225 to 650 °C the cycles leave over 1.5 units of adsorbed oxide on each nm². Its crowding is from DFT's layers, which from 5 or 6 units a nm² are two storeys of linked oxide, so a real face may go on oxidising. Those curves are unsure among O*, and any oxyhalides keep their footprints. Near or below the simulated amounts of N*, DFT's layers rebuild the face or react, so their saturation is unsure, and a real face may go on reacting.", "rev-vdW-DF2": {"outcomes": {"50 to 175 °C": "no growth of Mo, with solid MoN favoured", "200 to 225 °C": "no growth of Mo, with solid MoO2 favoured", "250 to 400 °C": "no growth of Mo, with solid MoO2 favoured; the precursor by itself deposits more if its residues can form MoO2", "425 to 525 °C": "self-limited growth, with solid MoO2 favoured; the precursor by itself deposits more if its residues can form MoO2", "550 to 650 °C": "self-limited growth; the precursor by itself deposits more if its residues can form MoO2"}, "°C": [100, 150, 200, 250, 300, 350, 400], "Mo in a cycle": [0, 0, 0, 0, 0, 0, 0.051], "Mo from the precursor alone": [0, 0, 0.01, 0, 0, 0, 0], "the same if its residues can form solids": [0, 0, 0.016, 0.87, 4.8, 34, 220], "at_400_°C_where_the_cycles_give_no_growth": {"left_on_each_nm2": {"MoO2*": 8.1, "N*": 6.9, "O*": 4.0, "Mo*": 0.97}, "most_limiting_step": "2 OH* → H2O* + O*, in the dose and purge of NH3. Its barrier on the bare face is 0.44 eV. Made ten times faster both ways, it raises the growth a few cycles later from 0.051 to 0.89, the most of 20 tried that pile up no residue. Over the last 20 of 200 more cycles the mean growth is 0.89 with that haste, and 0.051 without."}}, "r²SCAN+rVV10": {"outcomes": {"50 to 200 °C": "no growth of Mo, with solid MoN favoured", "225 to 275 °C": "no growth of Mo, with solid MoO2 favoured", "300 to 450 °C": "no growth of Mo, with solid MoO2 favoured; the precursor by itself deposits more if its residues can form MoO2", "475 to 600 °C": "self-limited growth, with solid MoO2 favoured", "625 to 650 °C": "self-limited growth"}, "°C": [100, 150, 200, 250, 300, 350, 400], "Mo in a cycle": [0, 0, 0, 0, 0, 0, 0.017], "Mo from the precursor alone": [0, 0, 0, 0.017, 0, 0, 0], "the same if its residues can form solids": [0, 0, 0, 0.008, 1.2, 6.9, 41], "at_400_°C_where_the_cycles_give_no_growth": {"left_on_each_nm2": {"N*": 8.2, "MoO2*": 7.8, "O*": 5.4, "Mo*": 0.56}, "most_limiting_step": "2 OH* → H2O* + O*, in the dose and purge of NH3. Its barrier on the bare face is 0.56 eV. Made ten times faster both ways, it raises the growth a few cycles later from 0.017 to 0.18, the most of 18 tried that pile up no residue. Over the last 20 of 200 more cycles the mean growth is 0.18 with that haste, and 0.017 without."}}, "optB88-vdW": {"outcomes": {"50 to 175 °C": "no growth of Mo, with solid MoN favoured", "200 °C": "no growth of Mo, with solid MoO2 favoured", "225 to 425 °C": "no growth of Mo, with solid MoO2 favoured; the precursor by itself deposits more if its residues can form MoO2", "450 to 575 °C": "self-limited growth, with solid MoO2 favoured; the precursor by itself deposits more if its residues can form MoO2", "600 °C": "self-limited growth; the precursor by itself deposits more if its residues can form MoO2", "625 to 650 °C": "self-limited growth"}, "°C": [100, 150, 200, 250, 300, 350, 400], "Mo in a cycle": [0, 0, 0, 0, 0, 0, 0.034], "Mo from the precursor alone": [0, 0, 0.015, 0, 0, 0, 0], "the same if its residues can form solids": [0, 0, 0.029, 0.65, 3.8, 29, 180], "still_changing_in_the_last_cycle": "275 °C", "at_400_°C_where_the_cycles_give_no_growth": {"left_on_each_nm2": {"MoO2*": 8.1, "N*": 7.5, "O*": 4.3, "Mo*": 1.2}, "most_limiting_step": "2 N* → N2*, in the dose and purge of NH3. Its barrier on the bare face is 1.94 eV. Made ten times faster both ways, it raises the growth a few cycles later from 0.034 to 0.49, the most of 20 tried that pile up no residue. Over the last 20 of 200 more cycles the mean growth is 0.49 with that haste, and 0.034 without."}}, "RPBE": {"outcomes": {"50 to 425 °C": "no growth of Mo", "450 to 650 °C": "etching"}, "°C": [100, 150, 200, 250, 300, 350, 400], "Mo in a cycle": [0, 0, 0, 0, 0, -0.01, -0.054], "Mo from the precursor alone": [0, 0, 0, 0, 0, -0.012, -0.069], "at_400_°C_where_the_cycles_give_no_growth": {"left_on_each_nm2": {"N*": 4.0, "MoO2*": 2.9, "O*": 2.2, "Mo*": 1.9}}}, "rev-vdW-DF2, if every adsorbate crowds every other": {"50 to 225 °C": "no growth of Mo, with solid MoO2 favoured", "250 °C": "no growth of Mo, with solid MoO2 favoured; the precursor by itself deposits more if its residues can form MoO2", "275 to 300 °C": "self-limited growth, with solid MoO2 favoured; the precursor by itself deposits more if its residues can form MoO2", "325 to 400 °C": "no growth of Mo, with solid MoO2 favoured; the precursor by itself deposits more if its residues can form MoO2", "425 to 575 °C": "self-limited growth, with solid MoO2 favoured; the precursor by itself deposits more if its residues can form MoO2", "600 to 650 °C": "self-limited growth; the precursor by itself deposits more if its residues can form MoO2"}, "rev-vdW-DF2, if a metal atom can join or leave the film with one halogen, as at a kink": {"50 to 175 °C": "no growth of Mo, with solid MoN favoured", "200 to 225 °C": "no growth of Mo, with solid MoO2 favoured", "250 to 400 °C": "no growth of Mo, with solid MoO2 favoured; the precursor by itself deposits more if its residues can form MoO2", "425 to 525 °C": "self-limited growth, with solid MoO2 favoured; the precursor by itself deposits more if its residues can form MoO2", "550 to 650 °C": "self-limited growth; the precursor by itself deposits more if its residues can form MoO2"}}, "one_simulated_cycle": {"about": "Cycle 8 of rev-vdW-DF2's simulation at 425 °C, on each nm². Only the largest amounts are given.", "doses": [{"dose": "MoO2I2", "gases_given_off_less_taken_up": {"MoO2I2(g)": -0.18, "I2(g)": 0.16, "N2(g)": 0.14, "I(g)": 0.04}, "left_after_its_purge": {"MoO2*": 8.1, "N*": 6.2, "O*": 4.2, "Mo*": 1.1, "MoO3*": 0.055}}, {"dose": "NH3", "gases_given_off_less_taken_up": {"H2(g)": 31000, "NH3(g)": -20000, "N2(g)": 10000, "H2O(g)": 0.37}, "left_after_its_purge": {"MoO2*": 7.9, "N*": 6.5, "O*": 3.9, "Mo*": 1.1, "MoO3*": 0.15}}]}, "simulated_window_up_to_400_°C": {"rev-vdW-DF2": "none", "r²SCAN+rVV10": "none", "optB88-vdW": "none", "RPBE": "none", "agreement": "No functional has one.", "rev-vdW-DF2, if every adsorbate crowds every other": "none", "rev-vdW-DF2, if a metal atom can join or leave the film with one halogen, as at a kink": "none"}}